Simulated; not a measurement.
{"formula": "Ba3CaSi2", "space_group": "Ibam", "property": "effective masses", "method": {"name": "r²SCAN without spin–orbit coupling or phonons, as the bare bands' conductivity masses, averaged over each edge's carriers at 300 K", "program": "The DFT code and BoltzTraP2 26.3.1"}, "notes": ["A carrier's mass is the harmonic mean over directions.", "The distance to the next band is the least at one k-point, among the states within 0.1 eV of the edge."], "caution": "Some of these results are doubtful; see the notes after them.", "values": {"electron_mass_mₑ": 0.2, "electron_masses_by_direction_mₑ": {"along a": 0.13, "along c": 0.15, "along b": 1.1}, "electron_density_of_states_mass_mₑ": 0.24, "effective_density_of_conduction_states_at_300_K_per_cm3": 2.9e+18, "conduction_bottom_at": "Γ", "distance_to_the_next_conduction_band_eV": 0.63, "hole_mass_mₑ": 0.48, "hole_masses_by_direction_mₑ": {"along a": 0.34, "along c": 0.38, "along b": 1.4}, "hole_density_of_states_mass_mₑ": 0.58, "effective_density_of_valence_states_at_300_K_per_cm3": 1.1e+19, "valence_top_at": "Γ", "distance_to_the_next_valence_band_eV": 0.01}, "structure": {"cell": {"a": 7.693, "b": 16.066, "c": 7.276}, "sites": [["Ba", "4a", 0, 0, 0.25], ["Ba", "8j", 0.204, 0.313, 0], ["Ca", "4b", 0.5, 0, 0.25], ["Si", "8j", 0.2225, 0.6131, 0]], "relaxed_in": "r²SCAN", "starting_structure": "a calculated one from the Alexandria database"}, "ground_state": {"method": "r²SCAN", "program": "dft", "energy_above_hull_meV_per_atom": 44, "magnetic_order": "none"}, "notes_on_the_results": {"notes": ["The gap of these bands, 0.15 eV, is well under HSE06's with spin–orbit coupling, 0.34, so a light band's mass is probably too light.", "The remaining notes are on the crystal's structure and ground state.", "In r²SCAN, a gap as narrow as this crystal's is often half the real one, or less."], "on_the_method": {"known_error": "These bands' gap is far from HSE06's, which our tests don't cover, and a light band's mass can then be off by a factor of two or more."}}, "run_times": {"this_property": ["r²SCAN single point with band energies (12 atoms, 48 k-points, bands at 30 k-points): 21 s on 4 vCPUs (AMD EPYC).", "r²SCAN single point with band energies, 5 runs (12 atoms, 48 k-points): from 15 s (bands at 88 k-points) to 21 s (bands at 320 k-points) on 16 vCPUs (AMD EPYC), summing to 92 s.", "BoltzTraP2, band interpolation and Boltzmann transport (12 atoms, 4 bands, 492 irreducible k-points): 9 s on 4 vCPUs (Intel Xeon).", "Together these used 27 vCPU-minutes."]}}